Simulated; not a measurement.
{"fragment": "OH", "formula": "HO", "face": "Mo(110)", "about": "Part of a network of reactions for the thermal atomic layer deposition of Mo on itself. The slab was cut from the crystal at rev-vdW-DF2's lattice (a = 3.149 Å), and is 6.7 Å thick, with its lowest 50% of atoms held. In rev-vdW-DF2's tests of this slab with Cl, CO and an adatom, a finer k-mesh than the energies' moved an energy of adsorption by up to 0.03 eV (1.5%), a wider cell (where the site was the same) by 0.02 eV (0.8%), and more held layers by 0.02 eV (0.9%), where the percentages are of those energies' mean size. ", "method": "Plane-wave PAW DFT. rev-vdW-DF2 made the structures and vibrations, from starts that learned potentials proposed, and r²SCAN+rVV10, optB88-vdW and RPBE are single points on those structures. optB88-vdW is close kin to rev-vdW-DF2, so their agreement shows little, and RPBE has no dispersion, so it binds large fragments too weakly. A star marks what is adsorbed. Each fragment is alone in its cell on a clean face, where a film that grows is crowded and rough. Energies are electronic, with no zero-point energy unless they say so. The slab is Mo64, with its lowest 32 atoms held, in a cell of 1.12 nm² by 22.5 Å, with a dipole correction. Its k-mesh is 2×2 shifted for structures and 3×3 for energies, which are extrapolated from a Gaussian smearing of 0.2 eV. Each energy had a search for lower electronic states. rev-vdW-DF2's also tested for a magnet, and the other methods have spin only where it found one. Free molecules and solids were relaxed in rev-vdW-DF2 too, in cells and meshes of their own, and each method has one cutoff for them and the slab. Atoms count as bonded within 1.22 times the sum of their covalent radii plus 0.1 Å, and hollows of different stacking aren't told apart. Wavenumbers are with the slab held still, so by the reduced mass the stretch of a bond to one of its atoms is too low, by up to about half where that atom is much the lighter.", "search": "The learned potential PET-MAD relaxed 32 starts, which were made by docking it at random sites. It then tried 16 changes to the lowest. Another learned potential relaxed 48 more starts. DFT relaxed 3 of the proposed structures.", "known_errors": ["Against 9 binding energies of H, O and small molecules on Ru, Rh and Ir, derived from measurements, the mean absolute error was 0.33 eV (29% of the mean size) in rev-vdW-DF2, 0.49 (43%) in r²SCAN+rVV10, 0.33 (29%) in optB88-vdW and 0.29 (25%) in RPBE. In rev-vdW-DF2, all of them were too strong. RPBE's error is mostly that of NH₃ and two alkanes, which it binds too weakly or not at all. In rev-vdW-DF2, 7 differences between them of over 0.2 eV (0.61 on average) were 25% off, and 100% had the right sign. So rev-vdW-DF2 missed our pass mark (0.2 eV and 25%, with differences under 50% off and 85% right in sign). Trends between faces are barely tested. No measured case had a halogen, a precursor or a large ligand, or was on Mo or a compound.", "A random 75 early fragments were searched again, about three times as hard and from another seed. In rev-vdW-DF2 that found a state over 0.1 eV lower (3% of a mean formation energy) in 6 of them, by at most 0.8 eV. The larger ones among them had had about 50 to 65 starts on PET-MAD, where later ones have 112."], "formation_energy_eV": {"reaction": "H2O(g) → OH* + 0.5 H2(g)", "rev-vdW-DF2": -1.41, "r²SCAN+rVV10": -1.56, "optB88-vdW": -1.47, "RPBE": -0.88, "range": "0.68 eV, 51% of their mean size (0.15 eV without RPBE)", "signs": "agree"}, "in_rev-vdW-DF2": {"bonded": "O to 3 Mo", "bonds_to_the_slab_Å": {"O1–Mo(s)": [2.14, 2.23, 2.23]}, "own_bonds_Å": {"O1–H2": 0.97}, "bader_charge_e": -0.64, "bader_charges_e": {"O1": -1.22, "H2": 0.58}, "work_function_eV": {"clean": 4.84, "with_it": 4.45}, "d_band_centre_of_the_bonded_atoms_when_clean_eV": -0.21, "largest_move_of_a_slab_atom_Å": 0.12, "wavenumbers_cm-1": "244 268 413 554 594 3632", "poses_and_their_eV_above_it_on_the_structures_mesh": [["O to 3 Mo", 0.0], ["O to 1 Mo", 0.72]], "structure_Å": "O1 0.00 0.00 1.43; H2 -0.07 0.05 2.40; Mo(s) -0.27 -1.73 0.05; Mo(s) -1.32 0.93 0.03; Mo(s) 1.54 0.83 0.05"}, "run_times": ["a search for a fragment's poses with the learned potential PET-MAD (66 atoms): 62 s on 16 vCPUs (AMD EPYC).", "relaxations with a learned potential, and not DFT (66 atoms): 5 s on one shared H100.", "rev-vdW-DF2 relaxation of a slab, 4 runs (64 to 66 atoms): 29 to 88 s each on 16 vCPUs (AMD EPYC).", "rev-vdW-DF2 single point on a slab, with a search for lower electronic states, 3 runs (64 to 66 atoms): 19 to 331 s each on 16 vCPUs (AMD EPYC).", "r²SCAN+rVV10 single point on a slab, with a search for lower electronic states, 2 runs (64 to 66 atoms): 123 to 144 s each on 16 vCPUs (AMD EPYC).", "optB88-vdW single point on a slab, with a search for lower electronic states, 2 runs (64 to 66 atoms): 37 to 50 s each on 16 vCPUs (AMD EPYC).", "RPBE single point on a slab, with a search for lower electronic states, 2 runs (64 to 66 atoms): 31 to 32 s each on 16 vCPUs (AMD EPYC).", "rev-vdW-DF2 force constants of an adsorbate by finite differences in the DFT code (66 atoms): 143 s on 16 vCPUs (AMD EPYC)."]}